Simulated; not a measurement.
{"fragment": "Al(CH3)2", "formula": "AlC2H6", "covered_by": "Al*, 24 in the cell, or 17.1 a nm²", "face": "Al₃Ti(110)", "about": "Part of a network of reactions for the thermal atomic layer deposition of Al3Ti on itself. The slab was cut from the crystal at rev-vdW-DF2's lattice (a = 3.833, c = 8.610 Å), and is 8.1 Å thick, with its lowest 57% of atoms held and Al outermost. In rev-vdW-DF2 it had the lowest surface energy of 23 endings of 9 low-index faces that aren't polar, each in its smallest cell, at chemical potentials midway between those of the film's equilibria with its two neighbouring solids. In rev-vdW-DF2's tests of this slab with Cl, CO and an adatom, a finer k-mesh than the energies' moved an energy of adsorption by up to 0.03 eV (1.9%), a wider cell (where the site was the same) by 0.007 eV (0.5%), and more held layers by 0.07 eV (4.5%), where the percentages are of those energies' mean size.", "method": "Plane-wave PAW DFT in our DFT code. rev-vdW-DF2 made the structures and vibrations, from starts that learned potentials proposed, and r²SCAN+rVV10, optB88-vdW and RPBE are single points on those structures. optB88-vdW is close kin to rev-vdW-DF2, so their agreement shows little. RPBE has no dispersion, so it binds large fragments too weakly, to the slab and to each other. A star marks what is adsorbed. Energies are electronic, with no zero-point energy unless they say so. PET-MAD ran with D3 dispersion. The slab is Al66Ti18, with its lowest 48 atoms held, in a cell of 1.40 nm² by 27.5 Å, with a dipole correction. Its k-mesh is 2×2 shifted for structures and 3×3 shifted for energies, which are extrapolated from a Gaussian smearing of 0.2 eV. Each energy had a search for lower electronic states. rev-vdW-DF2's also tested for a magnet, and the other methods have spin only where it found one. In a bond or a structure the slab's atoms are marked (s) and the layer's (l), and z is from the slab's highest atom under the layer alone. Atoms count as bonded within 1.22 times the sum of their covalent radii plus 0.1 Å, and hollows of different stacking aren't told apart. Wavenumbers are with the slab held still, so by the reduced mass the stretch of a bond to one of its atoms is too low, by up to about half where that atom is much the lighter. The layer is held still too, so the stretch of a heavy atom's bond to one of its light atoms can be several times too low. The layer serves as the surface. Its atoms stay near their places in the lowest arrangement found in which all touch the slab, and none of the slab's moves by over about 1.8 Å. Each energy is taken against that layer alone. Whatever the equation names is added to the whole layer. Whether such a layer would form, or last at a process's temperature, isn't tested here.", "the_layer_alone_in_rev-vdW-DF2": {"copies_by_their_bonds": {"Al to 1 Al": 12, "Al to 5 Al": 6, "Al to 4 Al and 1 Ti": 6}, "contacts_of_bonding_length_between_copies": {"Al–Al": 72}}, "known_errors": ["Against 9 binding energies of H, O and small molecules on Ru, Rh and Ir, derived from measurements, the mean absolute error was 0.33 eV (29% of the mean size) in rev-vdW-DF2, 0.49 (43%) in r²SCAN+rVV10, 0.33 (29%) in optB88-vdW and 0.29 (25%) in RPBE. In rev-vdW-DF2, all of them were too strong. RPBE's error is mostly that of NH₃ and two alkanes, which it binds too weakly or not at all. In rev-vdW-DF2, 7 differences between them of over 0.2 eV (0.61 on average) were 25% off, and 100% had the right sign. So rev-vdW-DF2 missed our pass mark (0.2 eV and 25%, with differences under 50% off and 85% right in sign). Trends between faces are barely tested. No measured case had a halogen, a precursor or a large ligand, or was on Mo or a compound.", "In all 26 whole reactions that were checked against tabulated enthalpies (of metal halides, carbonyls and RuO₄), all four methods put the way from the gaseous precursor to the film too far uphill, by a mean 1.6 to 1.9 eV a molecule (47% to 57% of the mean size). Their spread doesn't show this error, and how it's shared among the steps is unknown.", "That check is of clean faces. Among spectators only two values were checked, water's binding among O on Ru and CO's barrier to burning among O on Rh (with 0.44 of a layer, against the measured 0.5), and the mean absolute error was 0.18 eV (20% of the mean size) in rev-vdW-DF2, 0.33 (37%) in r²SCAN+rVV10, 0.18 (21%) in optB88-vdW and 0.27 (30%) in RPBE. These are too few for a pass.", "A lower arrangement may exist. A fragment that is no step's reactant has seldom had such a start.", "Of 161 random states and tops on covered faces, a search twice as long from another seed found one lower by over 0.1 eV for 29 (18%), by 1.12 eV at most, and only a higher one for 25. It found one for 1 of the 2 that had none.", "In 14 random cases with no spin in the narrower cells, VASP's r²SCAN+rVV10 gave the saddles' heights over their two ends within 0.008 eV of this program's on average (1.0% of their mean size), and 0.04 eV at worst."], "search": "The learned potential PET-MAD relaxed 112 starts, and then 64 changes to the lowest. Another learned potential relaxed the lowest again, with more starts. DFT relaxed 5 of the proposed structures.", "reaction": "Al(solid) + 2 CH4(g) → Al(CH3)2* + H2(g)", "its_energy_eV": {"covered": {"rev-vdW-DF2": 0.74, "r²SCAN+rVV10": 0.77, "optB88-vdW": 0.63, "RPBE": 1.3, "range": "0.67 eV, 78% of their mean size (0.14 eV without RPBE)", "signs": "agree"}, "clean": {"rev-vdW-DF2": 0.46, "r²SCAN+rVV10": 0.5, "optB88-vdW": 0.34, "RPBE": 1.04}}, "rise_from_the_clean_face_eV": {"rev-vdW-DF2": 0.28, "r²SCAN+rVV10": 0.27, "optB88-vdW": 0.29, "RPBE": 0.25, "range": "0.04 eV, 15% of their mean size (0.02 eV without RPBE)", "signs": "agree"}, "in_rev-vdW-DF2": {"bonded": "Al to 5 Al", "bonded_on_the_clean_face": "Al to 4 Al and 1 Ti", "bonds_to_the_slab_Å": {"Al1–Al(l)": [2.87, 2.99, 2.99, 3.0, 3.0]}, "own_bonds_Å": {"Al1–C2": 2.0, "C2–H3": 1.1, "C2–H4": 1.1, "C2–H5": 1.1, "Al1–C6": 2.0, "C6–H7": 1.1, "C6–H8": 1.1, "C6–H9": 1.1}, "bader_charge_e": 0.03, "bader_charges_e": {"Al1": 1.5, "C2": -0.71, "H3": -0.0, "H4": -0.0, "H5": -0.02, "C6": -0.71, "H7": -0.0, "H8": -0.02, "H9": -0.0}, "work_function_eV": {"the_layer_alone": 4.32, "with_it": 4.32}, "wavenumbers_cm-1": "57 85 90 106 126 142 166 181 185 534 569 583 612 625 714 1149 1156 1382 1384 1388 1396 2909 2910 2977 2978 3010 3011", "structure_Å": "Al1 0.00 0.00 4.40; C2 1.64 -0.01 5.53; H3 1.61 -0.90 6.18; H4 1.61 0.88 6.19; H5 2.61 0.00 5.00; C6 -1.65 0.00 5.53; H7 -1.62 0.89 6.18; H8 -2.61 0.01 4.99; H9 -1.62 -0.89 6.17; Al(l) -1.37 -2.13 2.82; Al(l) 1.37 2.14 2.82; Al(l) -1.37 2.14 2.82; Al(l) 1.37 -2.14 2.82; Al(l) 0.00 0.00 1.53"}, "doubts": ["Some of these results are doubtful; see the notes after them."], "notes_on_the_results": {"doubts": ["In rev-vdW-DF2 4 of 6 starts of Al(CH3)2* on the clean face didn't stay as they were. The lowest of those became Al(CH3)* + CH3*, 0.07 eV below the given state, which may be short-lived."]}, "run_times": ["a search for a fragment's layers with the learned potential PET-MAD (114 atoms): 1,811 s on 16 vCPUs (AMD EPYC).", "anneals by molecular dynamics, and relaxations with a learned potential, and not DFT (108 atoms): 63 s on one shared H100.", "relaxations with a learned potential, and not DFT, 2 runs (108 to 117 atoms): 2 to 11 s each on one shared H100.", "rev-vdW-DF2 relaxation of a slab in our DFT code, 8 runs (108 to 117 atoms): 74 to 128 s each on 16 vCPUs (AMD EPYC).", "rev-vdW-DF2 single point on a slab in our DFT code, with a search for lower electronic states, 4 runs (108 to 117 atoms): 50 to 343 s each on 16 vCPUs (AMD EPYC, Intel Xeon).", "a search for a fragment's poses with the learned potential PET-MAD (117 atoms): 511 s on 16 vCPUs (AMD EPYC).", "r²SCAN+rVV10 single point on a slab in our DFT code, with a search for lower electronic states, 2 runs (108 to 117 atoms): 112 to 525 s each on 16 vCPUs (AMD EPYC, Intel Xeon).", "optB88-vdW single point on a slab in our DFT code, with a search for lower electronic states, 2 runs (108 to 117 atoms): 40 to 67 s each on 16 vCPUs (AMD EPYC, Intel Xeon).", "RPBE single point on a slab in our DFT code, with a search for lower electronic states, 2 runs (108 to 117 atoms): 28 to 36 s each on 16 vCPUs (AMD EPYC).", "rev-vdW-DF2 force constants of an adsorbate by finite differences in our DFT code, 2 runs (117 atoms): 340 to 465 s each on 16 vCPUs (AMD EPYC)."]}